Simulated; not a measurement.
{"property": "how strain changes a hop's barrier", "host": "germanium", "formula": "Ge", "defect": "an interstitial Ni", "symbol": "Ni_i", "method": "Plane-wave PAW DFT, in a supercell of 256 sites with one k-point away from Γ, Gaussian smearing of 0.01 eV and no symmetry, at 0 K and without vibrations, dispersion or spin–orbit coupling. The starts are the lowest form and the highest saddle of the lowest path for long-range travel that a search with elastic bands had found in r²SCAN, without strain and with an older build. r²SCAN relaxed the atoms to 0.005 eV/Å without strain, and to 0.01 at each strain of the series. The saddle, to twice those forces, came from a minimum-mode search that tested its curvature and order once but not its ends, and was mostly followed by relaxations across that mode and our own Newton steps along it. HSE06 and PBEsol each moved the atoms again, without strain. Each method has its own lattice and elastic constants, and its cutoff's middle is 570 eV in r²SCAN, 390 eV in HSE06 and 390 eV in PBEsol. Each relaxed cell was searched for lower electronic states. A strained one starts from the unstrained structure and magnetic order, so another form may come lower under strain. Dipoles come from the stress less the perfect supercell's, averaged over the defect's own symmetry.", "known_error": "This kind missed its check against measurements. The main methods missed five measured migration volumes, all small, by 93% of their mean size on average. Only one was in a host with a gap, germanium, where r²SCAN has the right sign but over twice the size. No saddle's anisotropy was checked. A migration volume can depend on the supercell's size, mostly in oxides and Ge. In r²SCAN a larger supercell changed 13 of 77 migration volumes by over 10% and 0.5 Å³, with a median of 19% among those. Ten of them were among the 32 in oxides, and two among the five in Ge.", "definitions": "Strain and stress are positive in tension. The conventional cell's a lies along x and its b in the plane of x and y, and tensors are listed as xx, yy, zz, yz, xz and xy. The elastic dipole is minus the formation energy's slope in the strain, with the atoms' chemical potentials fixed. The relaxation volume is that energy's slope in the pressure, where 1 Å³ is 6.24 meV/GPa. It's the crystal's change of volume at a fixed number of sites. An atom's listed neighbours are only its nearest, and may leave out bonds that are over about a tenth longer. Germanium's gap and conduction edge are taken at L, as in the real crystal, though a method can put Γ lower. The barrier is the saddle's energy over the lowest form's, which needn't lie beside it, and leaves out the defect's formation. The migration dipole is the saddle's less the mean over the lowest form's orientations, and a positive migration volume means that pressure raises the barrier. Under biaxial strain the crystal is a film on the named plane with a free face, and under uniaxial stress a bar along the named direction with free sides, both by linear elasticity. Slopes are for the printed orientation under each equivalent plane or direction. The series takes at each sign the one that lowers the energy most, as if the defect could turn, and does so for the form and the saddle separately, so it gives the easiest copy of this hop, which needn't be enough for long-range travel. The barrier's slopes hold only while a strain splits the lowest form's orientations by less than kT.", "notes": ["In this host relaxation volumes, and the slopes that follow from them, depend on the supercell's size. In r²SCAN a larger supercell changed 9 of 13 tested states' relaxation volumes in this host by 12 to 36%.", "This charge needn't be the stable one at a given Fermi level.", "The test that the saddle is of first order didn't settle."], "host_crystal": {"space_group": "Fd-3m", "a_b_c_Å": {"r²SCAN": [5.676, 5.676, 5.676], "HSE06": [5.686, 5.686, 5.686], "PBEsol": [5.676, 5.676, 5.676]}, "volume_per_atom_Å3": {"r²SCAN": 22.86, "HSE06": 22.98, "PBEsol": 22.85}, "bulk_modulus_GPa": {"r²SCAN": 72, "HSE06": 72, "PBEsol": 68}, "elastic_constants_in_r²SCAN_GPa": {"C11": 127, "C12": 44, "C44": 68}, "band_gap_eV": {"r²SCAN": 0.43, "HSE06": 0.74, "PBEsol": 0.09}, "gap_under_pressure_meV_per_GPa": {"r²SCAN": 46.5, "HSE06": 50.6, "PBEsol": 44.1}}, "lowest_form": {"charge": 0, "net_spin_μB": 0, "structure_in_r²SCAN": {"point_group_within_0.04_Å": "-3m", "in_words": "One Ni lies between the sites, with 6 Ge at 2.41 Å.", "nearest_atoms_Å": ["Ni 0.00 0.00 0.00", "Ge -0.71 -2.19 -0.71", "Ge 0.71 2.19 0.71", "Ge 2.19 0.71 -0.71", "Ge 0.71 -0.71 -2.19", "Ge -0.71 0.71 2.19", "Ge -2.19 -0.71 0.71"]}, "Bader_charges_and_volumes_in_r²SCAN": "Ni -0.06 e and 14.5 Å³", "elastic_dipole_eV": {"r²SCAN": [3.4, 3.4, 3.4, -1.0, 1.0, -1.0], "HSE06": [3.1, 3.1, 3.1, -0.8, 0.8, -0.8], "PBEsol": [3.2, 3.2, 3.2, -0.9, 0.9, -0.9]}, "relaxation_volume_Å3": {"r²SCAN": 7.6, "HSE06": 6.8, "PBEsol": 7.5}}, "saddle": {"charge": 0, "net_spin_μB": 0, "structure_in_r²SCAN": {"point_group_within_0.04_Å": "m", "in_words": "One Ni lies between the sites, with 3 Ge at 2.33 to 2.43 Å and 2 Ge at 2.68 Å.", "nearest_atoms_Å": ["Ni 0.00 0.00 0.00", "Ge 1.47 1.47 1.06", "Ge -1.51 -1.51 1.03", "Ge -0.03 -0.03 2.43", "Ge -1.43 1.35 -1.81", "Ge 1.35 -1.43 -1.81"]}, "Bader_charges_and_volumes_in_r²SCAN": "Ni +0.02 e and 13.9 Å³", "elastic_dipole_eV": {"r²SCAN": [2.0, 2.0, 2.7, 0.3, 0.3, 1.0], "HSE06": [1.8, 1.8, 2.4, 0.0, 0.0, 1.0], "PBEsol": [1.7, 1.7, 1.8, 1.3, 1.3, 1.3]}, "relaxation_volume_Å3": {"r²SCAN": 4.9, "HSE06": 4.4, "PBEsol": 4.1}}, "hop": {"largest_moves_between_its_ends": "Ni by (1.4, -1.4, 0.0) Å", "barrier_eV": {"r²SCAN": 0.35, "HSE06": 0.32, "PBEsol": 0.27}, "migration_dipole_eV": {"r²SCAN": [-1.4, -1.4, -0.7, 0.3, 0.3, 1.0], "HSE06": [-1.3, -1.3, -0.7, 0.0, 0.0, 1.0], "PBEsol": [-1.5, -1.5, -1.3, 1.3, 1.3, 1.3]}, "migration_volume_Å3": {"r²SCAN": -2.6, "HSE06": -2.4, "PBEsol": -3.4}, "slopes_of_the_barrier": {"meV_per_%_of_biaxial_strain": {"(0 0 1)": {"r²SCAN": 23, "HSE06": 21, "PBEsol": 18}, "(0 1 0), (1 0 0)": {"r²SCAN": 11, "HSE06": 11, "PBEsol": 16}}, "meV_per_%_of_strain_under_uniaxial_stress": {"[1 1 0]": {"r²SCAN": 1, "HSE06": 0, "PBEsol": -5}, "[1 -1 0]": {"r²SCAN": 22, "HSE06": 20, "PBEsol": 22}, "[1 0 -1], [0 1 -1]": {"r²SCAN": 9, "HSE06": 5, "PBEsol": 21}, "[0 1 1], [1 0 1]": {"r²SCAN": 3, "HSE06": 5, "PBEsol": -6}}}, "classical_rates_with_an_assumed_prefactor_of_1e13_per_s": {"at_400_°C": {"log10_of_hops_per_s": {"r²SCAN": 10.4, "HSE06": 10.6, "PBEsol": 11.0}, "factor_at_1_GPa_of_pressure": {"r²SCAN": 1.3, "HSE06": 1.3, "PBEsol": 1.4}, "range_of_the_methods_in_decades": 0.6}}}, "agreement_of_the_methods": "Each of the defect's volumes and slopes has 3 methods. Of the 7 that aren't close to zero, they agree on every sign, and their range is a median 21% of the largest size.", "series_in_r²SCAN": {"hydrostatic_pressure": {"volume_change_%": [-1.5, 0.0, 1.5], "pressure_GPa": [1.12, 0.0, -1.04], "lowest_form": {"change_in_formation_energy_meV": [52, 0, -49], "mean_distance_from_Ni_to_its_6_nearest_Ge_Å": [2.398, 2.407, 2.415]}, "saddle": {"change_in_formation_energy_meV": [34, 0, -33], "mean_distance_from_Ni_to_its_3_nearest_Ge_Å": [2.385, 2.38, 2.377]}, "barrier_eV": [0.328, 0.347, 0.363]}, "biaxial_strain_on_(0 0 1)_unless_another_is_named": {"strain_%": [-2.0, -1.0, 0.0, 1.0, 2.0], "stress_GPa": [-3.03, -1.46, 0.0, 1.35, 2.51], "volume_change_per_unit_strain": 1.3, "lowest_form": {"change_in_formation_energy_meV": [90, 45, 0, -44, -87], "mean_distance_from_Ni_to_its_6_nearest_Ge_Å": [2.392, 2.4, 2.407, 2.414, 2.421]}, "saddle": {"plane": ["(0 0 1)", "(0 0 1)", null, "(0 1 0)", "(0 1 0)"], "change_in_formation_energy_meV": [32, 19, 0, -38, -84], "mean_distance_from_Ni_to_its_3_nearest_Ge_Å": [2.385, 2.382, 2.38, 2.374, 2.369]}, "barrier_eV": [0.289, 0.321, 0.347, 0.353, 0.35]}, "uniaxial_stress_along_[1 1 0]_unless_another_is_named": {"strain_%": [-1.0, 0.0, 1.0], "stress_GPa": [-1.41, 0.0, 1.33], "volume_change_per_unit_strain": 0.64, "lowest_form": {"direction": ["[1 1 0]", null, "[1 -1 0]"], "change_in_formation_energy_meV": [12, 0, -33], "mean_distance_from_Ni_to_its_6_nearest_Ge_Å": [2.401, 2.407, 2.408]}, "saddle": {"direction": ["[1 -1 0]", null, "[1 1 0]"], "change_in_formation_energy_meV": [-2, 0, -23], "mean_distance_from_Ni_to_its_3_nearest_Ge_Å": [2.383, 2.38, 2.41]}, "barrier_eV": [0.334, 0.347, 0.357]}}, "run_times": ["r²SCAN relaxation and search for lower states of the perfect supercell, in the DFT code (256 atoms): 295 s on 32 vCPUs (AMD EPYC).", "r²SCAN relaxation and search for lower states, in the DFT code (257 atoms): 884 s on 32 vCPUs (AMD EPYC).", "r²SCAN relaxations and searches for lower states under strain of the perfect supercell, in the DFT code, 5 runs (256 atoms): 535 to 1,111 s each on 32 vCPUs (AMD EPYC).", "r²SCAN relaxations and searches for lower states under strain, in the DFT code (257 atoms): 7,909 s on 32 vCPUs (AMD EPYC).", "r²SCAN saddle search and search for lower states, in the DFT code (257 atoms): 4,207 s on 32 vCPUs (AMD EPYC).", "r²SCAN saddle searches and searches for lower states under strain, in the DFT code (257 atoms): 8,872 s on 32 vCPUs (Intel Xeon).", "HSE06 relaxation and search for lower states of the perfect supercell, in the DFT code (256 atoms): 84 s on one H200.", "HSE06 relaxation and search for lower states, in the DFT code (257 atoms): 106 s on one H200.", "HSE06 saddle search and search for lower states, in the DFT code (257 atoms): 158 s on one H200.", "PBEsol relaxation and search for lower states of the perfect supercell, in the DFT code (256 atoms): 150 s on 32 vCPUs (AMD EPYC).", "PBEsol relaxation and search for lower states, in the DFT code (257 atoms): 462 s on 32 vCPUs (Intel Xeon).", "PBEsol saddle search and search for lower states, in the DFT code (257 atoms): 2,050 s on 32 vCPUs (AMD EPYC)."]}